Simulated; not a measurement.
{"formula": "Y2Cu4Ga3Ge", "space_group": "P-4m2", "property": "optical response and colour of a metal", "method": {"name": "r²SCAN", "program": "dft", "known_error": "In our tests on 21 metals, its reflectance near 633 nm missed the measured one by 4 percentage points in the median, but by 19 to 28 in copper, TiN and AuAl₂, and in an earlier test by 38 in VN."}, "notes": ["The spectrum is that of independent particles, without local fields or spin–orbit coupling. The free electrons' damping isn't calculated, but taken as 0.1 eV. The transitions between bands are smeared by 0.1 eV, and their lifetimes, which would smooth peaks and dips, are left out.", "A reflectance is a flat surface's at normal incidence, and the colour is that of its mirror reflection in daylight. They and ε are means over polarisations. The film is free-standing and has that mean ε, and the sunlight is AM1.5G. The sphere is far smaller than the wavelength, and a value for a range is a mean over photon energy.", "r²SCAN puts the filled d bands of Cu too high, so any transitions from them begin too low, in a true metal by some tenths of an eV.", "The lowest plasmon is taken as the first energy at which ε₁ rises through zero with an ε₂ under 2, or under 5 if that zero is sharp. The strongest peak of energy loss can lie far higher. Over 8 eV ε₁ often grazes zero, so the plasmon can be many eV wide, and another zero could have counted. Its energy hasn't been tested against measurement."], "values": {"unscreened_plasma_energy_of_free_electrons_eV": 5.57, "least_unscreened_plasma_energy_over_polarisations_eV": 4.86, "polarisation_of_plasmon_and_onset": "across c", "lowest_plasmon_eV": 14.19, "interband_onset_eV": null, "reflectance_percent": {"450 nm": 46, "550 nm": 53, "633 nm": 63, "650 nm": 66}, "permittivity_at_633_nm": {"ε1": -8.3, "ε2": 13}, "interband_ε2": {"0.5 eV": 63, "0.75 eV": 37, "1 eV": 25, "1.25 eV": 17, "1.5 eV": 18, "2 eV": 12, "3 eV": 10, "5 eV": 8.7}, "plasmonic_quality_−ε1/ε2_at_633_nm": 0.64, "colour_CIELAB": {"L*": 78, "a*": 2, "b*": 7, "C*": 8}, "sunlight_absorbed_by_an_opaque_piece_percent": 36, "daylight_through_a_10_nm_film_percent": 33, "width_of_hyperbolic_range_eV": 0.0, "absorption_of_a_small_sphere_in_water_um2_per_um3": {"400 to 700 nm": 22, "700 to 1350 nm": 5.4}, "mean_interband_ε2_from_800_to_2500_nm": 29}, "structure": {"cell": {"a": 4.099, "c": 9.998}, "sites": [["Y", "2g", 0, 0.5, 0.2462], ["Cu", "1a", 0, 0, 0], ["Cu", "1b", 0.5, 0.5, 0], ["Cu", "2g", 0, 0.5, 0.6338], ["Ga", "1c", 0.5, 0.5, 0.5], ["Ga", "2g", 0, 0.5, 0.8711], ["Ge", "1d", 0, 0, 0.5]], "relaxed_in": "r²SCAN", "starting_structure": "a calculated one from the Alexandria database"}, "ground_state": {"method": "r²SCAN", "program": "dft", "energy_above_hull_meV_per_atom": 52, "magnetic_order": "none"}, "notes_on_the_results": {"notes": ["The free electrons' plasma energy is 5.57 eV (5.9 across c and 4.9 along c). The plasmon is given for light polarised across c, where the crystal conducts best. With the transitions between bands, the lowest plasmon lies at 14.19 eV, where that polarisation's ε₁ rises through zero and ε₂, with the free electrons' part, is 0.54.", "Up to 8 eV, the mean ε₂ of the transitions between bands has a local peak of 22 at 1.6 eV. For light polarised across c, the ε₂ of the transitions between bands is already over 1 at 0.3 eV, the lowest energy that is looked at, so no onset is given. A clear window, in which it stays under 1 just above the plasmon, is looked for only where the plasmon lies under 5 eV.", "At 633 nm, depending on the polarisation, it reflects 64% across c and 61% along c, a contrast of 3 points.", "The absorption of a small sphere of it in water has no strong, clear peak between 0.5 and 5 eV, but rises to 61 μm² per μm³ by 5 eV. The sphere's plasmon needs ε₁ near −3.5 and a small ε₂.", "From 2.27 eV to 3.85 eV, ε₁ is negative for one polarisation and positive for another. But to count as hyperbolic it has to be larger in size than ε₂ in both, and no such range is 0.05 eV wide. Within that stretch it comes nearest at 2.83 eV, where ε is −2.0 + 10i across c and 2.0 + 10i along c."]}, "run_times": {"this_property": ["r²SCAN single point with independent-particle optics (10 atoms, 384 k-points, 192-point k-mesh for the optics, 139 bands, k·p interpolation between the k-points): 88 s on 4 vCPUs (AMD EPYC)."]}}